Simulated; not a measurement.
{"formula": "LiBrO4·3H2O", "space_group": "P6_3mc", "property": "second-order optical susceptibility", "method": {"name": "r²SCAN perturbation theory to third order, for the electrons at low frequency with the ions held, on the structure from r²SCAN+rVV10", "program": "The DFT code, with our own scripts for the figures over directions", "known_error": "In our tests on 17 crystals with gaps over 1.5 eV in r²SCAN, a main entry was typically 15% from the one measured with infrared light and at worst 3 times it, in NaNO₂, and small entries were far rougher."}, "notes": ["The response has local fields but no excitons, and keeps r²SCAN's own gap, which is about 4.1 eV on its k-mesh, though a mesh can miss the band edges.", "d is half of χ⁽²⁾, in Voigt's notation with x along a and z along c. Symmetry, and Kleinman's at low frequency, gives the entries that aren't listed, and all change sign in the inverted crystal.", "A powder's d is Kurtz and Perry's root mean square over orientations, which ignores phase matching. The largest d is a size, without its sign.", "Miller's ratio is the powder's d over the cube of the mean linear susceptibility.", "The groups that contain hydrogen are held in one orientation here. In a real crystal such groups often turn or are disordered, which can average their share of the effect away.", "The remaining notes are on the crystal's structure and ground state.", "The gap in r²SCAN+rVV10 is typically 20 to 30% too narrow, by our tests."], "values": {"powder_d_pm_per_V": 0.79, "largest_d_with_pump_and_harmonic_polarised_alike_pm_per_V": 0.92, "light_polarised_for_that_d": "at θ = 55° from z, at any φ", "d_pm_per_V": {"d31": -0.83, "d33": 0.26}, "refractive_indices_for_light_polarised": {"across c": 1.585, "along c": 1.532}, "miller_ratio_pm_per_V": 0.257}, "structure": {"cell": {"a": 7.719, "c": 5.309}, "sites": [["Li", "2a", 0, 0, 0], ["H", "12d", 0.0652, 0.3301, 0.2463], ["Br", "2b", "1/3", "2/3", 0.7861], ["O", "2b", "1/3", "2/3", 0.0908], ["O", "6c", 0.1209, 0.8791, 0.2498], ["O", "6c", 0.4475, 0.5525, 0.6802]], "relaxed_in": "r²SCAN+rVV10", "starting_structure": "a measured one from the Crystallography Open Database"}, "ground_state": {"method": "r²SCAN+rVV10", "program": "dft", "energy_above_hull_meV_per_atom": 93, "magnetic_order": "none"}, "notes_on_the_results": {"notes": ["The remaining notes are on the crystal's structure and ground state.", "Its volume ends 7% smaller than in the measured structure from which it began. The calculation leaves out thermal and zero-point expansion."]}, "run_times": {"this_property": ["r²SCAN DFPT Raman tensors and χ⁽²⁾ with their ground state (30 atoms, 12 k-points, 36-point k-mesh for the density and further k-points of its own for the field's response): 45 s on 16 vCPUs (AMD EPYC)."]}}